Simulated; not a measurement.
{"formula": "Hf5FeCo4", "space_group": "P4/mmm", "property": "magnetic ground state among collinear orders", "method": {"name": "r²SCAN", "program": "dft", "known_error": "On metals of V to Ni other than oxides and halides in our tests, it told rightly whether a magnet has a net moment or is an antiferromagnet in 82 of 96, made strong magnets' net moments 14% too large on average, and gave moments to 13 of 22 that have no magnetic order. Its competing phases and elements may have used any of our builds. Put on one zero, their energies agreed within 0.13 meV per atom in nine of ten, but about one magnetic run in fifty ended in another state."}, "notes": ["The moments are spins alone, and a site's is that within a sphere whose radius is about 0.4 of its atom's shortest bond.", "A label such as Hf1 counts that element's sites, in the structure's order.", "The values with spin–orbit coupling rest on a further run, with no atom moved and the spins started along c. All the others leave it out.", "The polarisation is averaged over about 0.1 eV.", "Moments that are too large can reverse the polarisation's sign, as they do in iron.", "r²SCAN puts the magnetic metals Cr, Fe and Co too low in energy beside many of their compounds, so one that has been made can seem unstable, most of all where that element is among its competing phases.", "In our tests r²SCAN made most magnetic metals' net moments too large, a few by over half. A weak moment can be several times too large, and even a large one may not be real."], "caution": "Some of these results are doubtful; see the notes after them.", "structure": {"cell": {"a": 3.164, "c": 15.829}, "sites": [["Hf", "1a", 0, 0, 0], ["Hf", "2g", 0, 0, 0.2007], ["Hf", "2g", 0, 0, 0.402], ["Fe", "1d", 0.5, 0.5, 0.5], ["Co", "2h", 0.5, 0.5, 0.0997], ["Co", "2h", 0.5, 0.5, 0.2991]], "relaxed_in": "r²SCAN", "starting_structure": "a calculated one from the Alexandria database"}, "values": {"magnetic_order": "ferromagnetic", "kind_of_order_is_decided_in_this_method": true, "net_moment_μB_per_formula_unit": 4.09, "magnetisation_T": 0.3, "site_moments_μB": {"Hf1": -0.19, "Hf2": -0.2, "Hf3": -0.27, "Fe": 1.26, "Co1": 1.42, "Co2": 1.37}, "spin_polarisation_at_fermi_level_percent": 62, "with_spin_orbit": {"sizes_of_spin_moments_μB": {"Hf": 0.22, "Fe": 1.32, "Co": 1.39}, "net_spin_moment_μB_per_formula_unit": 4.2}, "without_it_on_the_same_k_points": {"sizes_of_spin_moments_μB": {"Hf": 0.23, "Fe": 1.31, "Co": 1.39}, "net_spin_moment_μB_per_formula_unit": 4.07}, "list_of_orders": [{"order": "parallel spins", "energy_meV_per_magnetic_atom": 0}, {"order": "spins opposed in none of the Co1–Co2 pairs at 3.16 Å, 1/5 of the Co1–Co1 pairs at 3.16 Å, none of the Fe–Fe pairs at 3.16 Å and none of the Co2–Fe pairs at 3.18 Å", "energy_meV_per_magnetic_atom": 17.7}, {"order": "Co opposed to Fe (spins opposed in none of the Co1–Co2 pairs at 3.16 Å, none of the Co1–Co1 pairs at 3.16 Å, none of the Fe–Fe pairs at 3.16 Å and all of the Co2–Fe pairs at 3.18 Å)", "energy_meV_per_magnetic_atom": 19.1}, {"order": "spins opposed in all of the Co1–Co2 pairs at 3.16 Å, none of the Co1–Co1 pairs at 3.16 Å, none of the Fe–Fe pairs at 3.16 Å and none of the Co2–Fe pairs at 3.18 Å", "energy_meV_per_magnetic_atom": 39}]}, "ground_state": {"method": "r²SCAN", "program": "dft", "energy_above_hull_meV_per_atom": 11}, "notes_on_the_results": {"notes": ["By their coarse meshes of k-points, the list's energies can be several meV off.", "The opposed moments on Hf are too small to count in the order's name, and over 0.5 μB they would make it ferrimagnetic.", "This is the lowest state found from 31 collinear starts. The list's distances and energies, per Fe or Co atom, are from rougher runs with fewer k-points, on the structure relaxed from parallel spins. With the two compared states relaxed and with the full k-points, the best other state lies 13.7 meV per Fe or Co atom higher. The list leaves out further states, from +30 up."]}}